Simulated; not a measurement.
{"formula": "Pd5CuAu4", "space_group": "P4/mmm", "property": "relaxed structure and formation energy", "method": {"name": "r²SCAN", "program": "dft", "known_error": "On alloys and other crystals with few anions or none in our tests, it missed measured formation enthalpies by 0.05 eV per atom and volumes by 1.5% on average. Its competing phases and elements may have used any of our builds. Put on one zero, their energies agreed within 0.13 meV per atom in nine of ten, but about one magnetic run in fifty ended in another state."}, "notes": ["A learned potential took the relaxation's first steps, and DFT finished it. No distortion of lower symmetry was looked for, except any that an order of spins or orbitals brings, so the crystal may be unstable against one.", "The values with spin–orbit coupling rest on a further run, with no atom moved. All the others leave it out.", "The hull is built from a list of measured and predicted phases of these elements, in the same method. Most of those were relaxed by a learned potential and then loosely by DFT, which in a few left the potential's cell as it was.", "In our tests the cohesive energies of 22 transition metals missed by 0.4 eV per atom on average, and a compound carries its elements' errors in proportion.", "The states at the Fermi level are averaged over about 0.1 eV.", "A label such as Pd1 counts that element's sites, in the structure's order.", "The formation energy is relative to fcc Pd (ferromagnetic in r²SCAN, unlike the real metal; the moments lower that metal by about 10 meV per Pd atom), fcc Cu and fcc Au.", "Our list of phases has no other structure of this formula, so none was compared."], "values": {"formation_energy_eV_per_atom": -0.099, "energy_above_hull_meV_per_atom": 14, "cohesive_energy_eV_per_atom": 3.91, "band_gap_eV": 0.0, "states_at_fermi_level_per_eV_per_atom": 0.49, "unenhanced_sommerfeld_coefficient_mJ_per_K2_per_mol_of_atoms": 1.16, "density_g_per_cm3": 14.75, "volume_Å3_per_atom": 15.58, "magnetic_order": "none", "formation_energy_with_spin_orbit_eV_per_atom": -0.108, "band_gap_with_spin_orbit_eV": 0.0, "states_at_fermi_level_with_spin_orbit_per_eV_per_atom": 0.52, "dimensions_of_bonding": 3, "is_polar": false, "nearest_neighbours_Å": {"Pd–Cu": 2.59, "Au–Au": 2.84, "Pd–Au": 2.84}, "neighbours": {"Pd1": "8 Au at 2.84 Å and 4 Pd at 2.84 Å [cuboctahedron]", "Pd2": "8 Au at 2.84 Å and 4 Pd at 2.84 Å [cuboctahedron]", "Pd3": "4 Cu at 2.59 Å, 4 Pd at 2.84 Å and 4 Au at 2.85 Å [cuboctahedron]", "Cu": "8 Pd at 2.59 Å and 4 Cu at 2.84 Å [cuboctahedron]", "Au1": "8 Pd at 2.84 Å and 4 Au at 2.84 Å [cuboctahedron]", "Au2": "4 Au at 2.84 Å and 8 Pd (4 at 2.84 and 4 at 2.85 Å) [cuboctahedron]"}, "shortest_distances_of_other_pairs_Å": {"Cu–Au": 3.66}, "lowest_mixture_of_other_formulas": [{"formula": "PdAu", "space_group": "I4_1/amd", "share_of_atoms": 0.8, "formation_energy_eV_per_atom": -0.111, "structure_is_from": "our own calculations"}, {"formula": "PdCu", "space_group": "Pm-3m", "share_of_atoms": 0.2, "formation_energy_eV_per_atom": -0.124, "structure_is_from": "the Materials Project"}], "energy_above_that_mixture_meV_per_atom": 14}, "structure": {"cell": {"a": 2.837, "c": 19.349}, "sites": [["Pd", "1a", 0, 0, 0], ["Pd", "2g", 0, 0, 0.2074], ["Pd", "2g", 0, 0, 0.4154], ["Cu", "1d", 0.5, 0.5, 0.5], ["Au", "2h", 0.5, 0.5, 0.1037], ["Au", "2h", 0.5, 0.5, 0.311]], "relaxed_in": "r²SCAN", "before_relaxation": {"source": "a calculated one from the Alexandria database", "space_group": "P4/mmm", "cell": {"a": 2.848, "c": 19.869}, "sites": [["Pd", "1a", 0, 0, 0], ["Pd", "2g", 0, 0, 0.207], ["Pd", "2g", 0, 0, 0.4144], ["Cu", "1d", 0.5, 0.5, 0.5], ["Au", "2h", 0.5, 0.5, 0.1035], ["Au", "2h", 0.5, 0.5, 0.3105]]}}, "notes_on_the_results": {"notes": ["The relaxed crystal is itself among the listed phases, one from Alexandria.", "No lower state came from starting with parallel or opposed spins."]}, "run_times": {"relaxation_and_ground_state": ["The learned potential PET-MAD, first guess at the structure, which DFT may not use (10 atoms): 15 s on 4 vCPUs (AMD EPYC).", "r²SCAN single point, 13 runs: from 12 s (10 atoms, 196 k-points, light settings) to 34 s (20 atoms, 98 k-points, spin-polarised, light settings) on 4 vCPUs (AMD EPYC), summing to 4.3 min.", "r²SCAN single point, 2 runs (20 atoms, spin-polarised, light settings): 10 s (121 k-points) and 16 s (144 k-points) on 16 vCPUs (AMD EPYC).", "r²SCAN relaxation (10 atoms, 242 k-points, 6 steps): 26 s on 4 vCPUs (AMD EPYC).", "r²SCAN relaxation (10 atoms, 576 k-points, 6 steps): 13 s on 16 vCPUs (AMD EPYC).", "r²SCAN single point with band energies (10 atoms, 288 k-points, bands at 155 k-points): 12 s on 16 vCPUs (AMD EPYC).", "r²SCAN single point with density of states (10 atoms, 162 k-points, 1,296-point k-mesh for the density of states): 31 s on 4 vCPUs (AMD EPYC).", "r²SCAN+SOC single point with density of states (10 atoms, 162 k-points, 1,296-point k-mesh for the density of states): 30 s on 16 vCPUs (AMD EPYC).", "Together these used 44 vCPU-minutes."]}}